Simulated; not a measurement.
{"formula": "ZnBeSe2", "space_group": "P-4m2", "property": "large polarons", "method": {"name": "r²SCAN, by Fröhlich's model and Feynman's solution of it, from the band masses, the Born charges and the vibrations at Γ", "program": "dft", "known_error": "In our tests on six simple semiconductors and halides, the electrons' coupling lay within 20% of the value that follows from measurements in five (listed by Devreese, arXiv:cond-mat/0004497) and was half of it in CuCl (whose measured phonon we took from memory), and holes, edges of d or f bands and compounds of Pb, Bi or Po weren't tested."}, "notes": ["Spin–orbit coupling is left out. Where an edge is made of the levels of Se, other than s levels, it can change that carrier's mass severalfold, and the other values change with the mass.", "Masses are in electron masses, at the polar phonons' energy from each band edge, and α is the Fröhlich coupling. The model leaves out short-range forces, which can trap a carrier whatever its α.", "The remaining notes are on the crystal's structure and ground state.", "The gap in r²SCAN is typically 20 to 30% too narrow, by our tests."], "structure": {"cell": {"a": 3.812, "c": 5.469}, "sites": [["Zn", "1a", 0, 0, 0], ["Be", "1c", 0.5, 0.5, 0.5], ["Se", "2g", 0, 0.5, 0.275]], "relaxed_in": "r²SCAN", "starting_structure": "a calculated one from the Open Quantum Materials Database"}, "values": {"electron_frohlich_coupling": 0.463, "electron_polaron_binding_meV": 20, "electron_polaron_mass_m_e": 0.25, "hole_frohlich_coupling": 0.694, "hole_polaron_binding_meV": 30, "hole_polaron_mass_m_e": 0.6, "mean_longitudinal_polar_phonon_meV": 43}, "ground_state": {"method": "r²SCAN", "program": "dft", "energy_above_hull_meV_per_atom": 27, "magnetic_order": "none"}, "notes_on_the_results": {"notes": ["ε∞ is 5.97 and ε₀ is 8.62, and 1/ε∞ − 1/ε₀, as a mean over directions, is 0.0516. The longitudinal polar modes that screen most lie between 28 and 66 meV.", "Electrons, at Γ: the conductivity mass is 0.23, and α uses ⟨√m⟩² = 0.24. Summed over the polar modes, α is 0.46, and with a mean phonon of 43 meV the length √(ħ/2mω) is 19.3 Å. The polaron is bound by 19.8 meV, and its mass is 0.25. Another valley at M, 0.12 eV further from the gap, is left out.", "Holes, at Γ: the conductivity mass is 0.52, and α uses ⟨√m⟩² = 0.54, over 2 bands. Summed over the polar modes, α is 0.69, and with a mean phonon of 43 meV the length √(ħ/2mω) is 12.9 Å. The polaron is bound by 29.9 meV, and its mass is 0.60. By direction and band, the masses run from about 0.15 to 2.4 or more, so one mass stands for them only roughly."]}, "run_times": {"this_property": ["r²SCAN DFPT Γ-point phonons, permittivity and Born charges with their ground state (4 atoms, 108 k-points, 256-point k-mesh for the density and further k-points of its own for the field's response): 32 s on 4 vCPUs (AMD EPYC).", "r²SCAN single point with band energies, 3 runs (4 atoms, 108 k-points): from 5 s (bands at 3 k-points) to 6 s (bands at 49 k-points) on 4 vCPUs (AMD EPYC), summing to 16 s.", "Together these used 3.2 vCPU-minutes."]}}